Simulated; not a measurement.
{"formula": "BaSn2O3", "space_group": "C2/c", "property": "Seebeck coefficient against doping and temperature", "of": {"carriers": "electrons"}, "method": {"name": "Boltzmann equation at a constant relaxation time, on r²SCAN's bands with spin–orbit coupling", "program": "The DFT code and BoltzTraP2 26.3.1", "known_error": "In our only tests with gaps over 1 eV in r²SCAN, on three oxides and TiCoSb, whose gaps reach 2.2 eV, it fell short of all 14 measured coefficients, typically by a third. Our checks add no k-points between the lines that a note describes, so a value can occasionally be off by several times what they show, above all where many bands cross near an edge, as in a supercell."}, "notes": ["Each mass is that of one parabolic band with as many electrons and the same conductivity or Seebeck coefficient.", "While one sign of carrier conducts, the coefficient depends on how the relaxation time changes with energy, and not on its length. The second set of values has scattering in proportion to the density of states, which in doped crystals missed measurements by more, nearly always falling short, and sometimes had the wrong sign.", "The highest power factor is sought among the dopings of 10¹⁷ to 10²¹ per cm³ that give the coefficient the carriers' own sign, and leave the Fermi level within 0.5 eV of the gap.", "Doping only moves the Fermi level in the static crystal's bands, which is crude at 10²¹ per cm³. Phonon drag and polarons are left out, and whether the crystal can be so doped or so heated isn't calculated.", "The remaining notes are on the crystal's structure and ground state.", "The gap in r²SCAN is typically 20 to 30% too narrow, by our tests."], "caution": "Some of these results are doubtful; see the notes after them.", "structure": {"cell": {"a": 5.69, "b": 10.822, "c": 8.15, "beta": 90.79}, "sites": [["Ba", "4e", 0, 0.0126, 0.25], ["Sn", "8f", 0.0063, 0.3238, 0.5065], ["O", "4e", 0, 0.6283, 0.25], ["O", "8f", 0.1341, 0.1419, 0.5191]], "relaxed_in": "r²SCAN", "starting_structure": "a calculated one from the Open Quantum Materials Database"}, "values": {"net_doping_per_cm3": [1e+18, 1e+19, 1e+20, 1e+21], "seebeck_coefficient_microvolt_per_K": {"300 K": [-581, -383, -186, -33], "600 K": [-642, -443, -245, -62], "900 K": [-672, -477, -278, -86]}, "seebeck_coefficient_with_scattering_by_density_of_states_microvolt_per_K": {"300 K": [-575, -377, -182, -25], "600 K": [-634, -436, -238, -50], "900 K": [-661, -466, -268, -72]}, "seebeck_coefficient_by_axis_microvolt_per_K": {"best conducting": {"300 K": [-578, -380, -183, -28], "600 K": [-637, -438, -240, -53], "900 K": [-666, -468, -270, -71]}, "second": {"300 K": [-584, -386, -189, -36], "600 K": [-647, -448, -251, -70], "900 K": [-681, -484, -286, -96]}, "third": {"300 K": [-588, -390, -194, -54], "600 K": [-664, -465, -269, -107], "900 K": [-625, -519, -324, -147]}}, "conductivity_over_relaxation_time_1e18_per_ohm_m_s": {"300 K": [0.043, 0.43, 4.3, 38], "600 K": [0.041, 0.41, 4.1, 37], "900 K": [0.04, 0.39, 3.9, 35]}, "conductivity_over_relaxation_time_by_axis_1e18_per_ohm_m_s": {"best conducting": {"300 K": [0.074, 0.74, 7.2, 60], "600 K": [0.069, 0.69, 6.8, 56], "900 K": [0.064, 0.64, 6.3, 51]}, "second": {"300 K": [0.053, 0.53, 5.3, 52], "600 K": [0.053, 0.53, 5.3, 51], "900 K": [0.052, 0.52, 5.2, 49]}, "third": {"300 K": [0.0025, 0.025, 0.25, 3.0], "600 K": [0.0027, 0.027, 0.27, 3.4], "900 K": [0.0031, 0.03, 0.3, 3.8]}}, "undoped_seebeck_coefficient_microvolt_per_K": {"600 K": -103, "900 K": -68}, "undoped_seebeck_coefficient_with_scattering_by_density_of_states_microvolt_per_K": {"600 K": 27, "900 K": -22}, "undoped_seebeck_coefficient_by_axis_microvolt_per_K": {"best conducting": {"600 K": 860, "900 K": 501}, "second": {"600 K": -899, "900 K": -628}, "third": {"600 K": -437, "900 K": -163}}, "undoped_conductivity_over_relaxation_time_1e18_per_ohm_m_s": {"600 K": 2.6e-05, "900 K": 0.0034}, "undoped_conductivity_over_relaxation_time_by_axis_1e18_per_ohm_m_s": {"best conducting": {"600 K": 3e-05, "900 K": 0.0039}, "second": {"600 K": 2.8e-05, "900 K": 0.0035}, "third": {"600 K": 2.1e-05, "900 K": 0.0028}}, "undoped_carriers_of_each_sign_per_cm3": {"600 K": 340000000000000.0, "900 K": 4.6e+16}, "fermi_level_above_the_conduction_band_bottom_eV": {"300 K": [-0.12, -0.06, 0.01, 0.21], "600 K": [-0.28, -0.16, -0.03, 0.2], "900 K": [-0.45, -0.28, -0.09, 0.19]}, "conductivity_mass_in_electron_masses": {"300 K": [0.65, 0.65, 0.66, 0.74], "600 K": [0.68, 0.68, 0.69, 0.77], "900 K": [0.71, 0.71, 0.72, 0.81]}, "seebeck_mass_in_electron_masses": {"300 K": [2.0, 2.0, 1.8, 1.1], "600 K": [1.6, 1.6, 1.5, 1.1], "900 K": [1.4, 1.4, 1.3, 1.0]}, "highest_power_factor_over_relaxation_time_1e10_W_per_m_K2_s": {"300 K": 15, "600 K": 28, "900 K": 39}, "doping_at_that_power_factor_per_cm3": {"300 K": 1e+20, "600 K": 2e+20, "900 K": 3e+20}, "seebeck_coefficient_at_that_power_factor_microvolt_per_K": {"300 K": -167, "600 K": -170, "900 K": -176}, "gap_of_these_bands_eV": 1.37}, "ground_state": {"method": "r²SCAN", "program": "dft", "energy_above_hull_meV_per_atom": 83, "magnetic_order": "none"}, "notes_on_the_results": {"notes": ["The bands have a gap of 1.37 eV, against a gap of 1.37 eV without spin–orbit coupling.", "Within 0.3 eV of their bottom, the conduction bands have minima at the zone-boundary point k = (0.5, 0.5, −0.5) (one valley) and at the zone-boundary point k = (0.5, 0.5, −0.5) (one valley). Here k is in the reciprocal axes of the conventional cell. Valleys with a barrier of under 15 meV between them count as one. Where two bands cross, the interpolation can make the crossing look like a valley.", "The sums count the calculated bands' states within 1.2 eV of the band edges, with BoltzTraP2's limit on the Fermi function's argument (fd._FD_XMAX) set to 60. For the second set, our script finds the mean squared velocity at each energy in bins of 0.005 meV, on up to eight randomly shifted k-meshes.", "BoltzTraP2 interpolated the bands from 2,308 k-points that symmetry leaves distinct, and misses further points near the edges by about 1 meV. The crystal's lattice planes lie up to 8.1 Å apart, so each k-point near a band edge was put on a line of 16 across the zone, at right angles to those planes. As a check, the sums were repeated with lines of half as many, and with a Fourier series that is smoother from one line to the next, each time with other random shifts. That changes the given tables of Seebeck coefficients and conductivities by 3% or less, with a coefficient's size taken as at least 86 μV/K and at most 500.", "The undoped values hang on the gap, and the coefficient above all on the assumption that electrons and holes have the same relaxation time. At 600 K the two sets disagree even in its sign, so the bands alone don't settle it. At 600 and 900 K they hold only for a perfect crystal, since a real one's defects can outnumber so few carriers. At 300 K so few carriers cross the gap that they aren't given.", "The values without an axis are for grains of all orientations side by side. In so low a symmetry the axes are the conductivity's principal ones, which are found anew at each doping and temperature. It can conduct under 5% as well along the third as it does at best, so the coefficient there is of little use, and a few carriers of the other sign can set it.", "The remaining notes are on the crystal's structure and ground state.", "The crystal's relaxation began in space group P-1 with 12 atoms in the primitive cell, and ended within 0.03 Å of the higher symmetry of space group C2/c."]}, "run_times": {"this_property": ["r²SCAN+SOC single point with band energies, 3 runs (12 atoms, 48 k-points): from 31 s (bands at 85 k-points) to 69 s (bands at 272 k-points) on 16 vCPUs (AMD EPYC), summing to 2.8 min.", "r²SCAN+SOC single point with band energies, 7 runs (12 atoms, 48 k-points): from 66 s (bands at 242 k-points) to 2.6 min (bands at 241 k-points) on 16 vCPUs (Intel Xeon), summing to 13 min.", "BoltzTraP2, band interpolation and Boltzmann transport, 3 runs (12 atoms, 5 bands): from 37 s to 57 s (both of those: 2,308 irreducible k-points) on 4 vCPUs (AMD EPYC), summing to 2.3 min.", "BoltzTraP2, band interpolation and search for valleys (12 atoms, 5 bands, 623 irreducible k-points): 5 s on 4 vCPUs (AMD EPYC).", "Together these used 4.4 vCPU-hours."]}}